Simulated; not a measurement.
{"material": "amorphous Y₀.₇Ti₀.₃O₁.₆₅ on 4H-SiC", "family": "amorphous insulators on GaN and silicon carbide", "design": {"channel": "4H-SiC", "host": "Y", "guest": "Ti", "share": 0.3, "nitrogen": 0}, "what": "one periodic stack of amorphous Y₀.₇Ti₀.₃O₁.₆₅ and 4H-SiC(0001), with two interfaces", "formula": "Ti11Y26C120H24O73Si120", "method": "Quenched from the melt with the learned potential PET-MAD, and partly relaxed in r²SCAN with the channel's inner planes held. The barriers use this stack's line-up, HSE06 edges for the channel, and dielectric-dependent PBE0 edges for the vibrating glass. The channel is two mirrored halves, whose backs are capped with hydrogen and face each other across a gap.", "check_against_measurements": {"summary": "Barriers for holes were compared with 18 photoemission values from three groups, mostly of simple oxides on GaN. A change of insulator within one group's values was 0.63 eV off, against 1.03 eV for predicting no change, but among the metal oxides alone it was hardly better than predicting no change. Barriers for electrons failed the same check (1.6 eV off, no better than no change), and oxynitrides, the interface's own dipole and the other properties are unchecked.", "properties": {"barrier for holes": {"bar": "missed, with an error in a change of 0.63 eV, where 0.5 was allowed and predicting no change gives 1.03", "least_change_taken_as_resolved": "0.65 eV"}}, "failed": {"barrier for electrons": "an error in a change of 1.63 eV, against a bar of 0.50 and 1.60 for predicting no change"}}, "caveats": ["The hybrid's gaps of these glasses can miss those of real films by about 2 eV either way. Silica's is 9.9 eV against a measured 8.9 (Afanas'ev and Stesmans, 2000), and MgO's barriers on GaN are 2.3 eV for holes and 0.1 for electrons, against a measured 1.2 and 2.8 (Supardan and colleagues, 2019)."], "caution": "Some of these results are doubtful; see the notes after them.", "quench_ps": 13.8, "barriers_ev": {"electrons": -0.069, "holes": 2.453}, "r2scan_gap_at_one_k_point_ev": 1.736, "largest_force_left_ev_angstrom": 0.128, "structure_from_learned_potential": {"lattice_angstrom": [[9.228, 5.328, 0.0], [-9.228, 5.328, 0.0], [0.0, 0.0, 44.819]], "sites_fractional": [["Si", 0.0011, 0.5028, 0.6122], ["Si", 0.1684, 0.8398, 0.6124], ["Si", 0.9959, 0.9965, 0.6122], ["Si", 0.1665, 0.3353, 0.6106], ["Si", 0.3364, 0.677, 0.6117], ["Si", 0.3325, 0.1676, 0.6112], ["Si", 0.4932, 0.5031, 0.6121], ["Si", 0.6674, 0.8354, 0.6128], ["Si", 0.4988, 0.0051, 0.6115], ["Si", 0.6714, 0.3343, 0.612], ["Si", 0.8327, 0.6693, 0.6124], ["Si", 0.8322, 0.1687, 0.6125], ["C", 0.1664, 0.6706, 0.5981], ["C", 0.3329, 0.0028, 0.5969], ["C", 0.164, 0.1659, 0.5979], ["C", 0.3308, 0.5044, 0.5972], ["C", 0.5038, 0.8391, 0.5976], ["C", 0.502, 0.337, 0.5989], ["C", 0.6652, 0.6679, 0.5985], ["C", 0.8326, 0.0022, 0.5983], ["C", 0.6681, 0.1691, 0.5974], ["C", 0.8345, 0.5034, 0.5981], ["C", 0.9984, 0.8335, 0.5978], ["C", 0.9984, 0.3346, 0.5979], ["Si", 0.1665, 0.6673, 0.5558], ["Si", 0.333, 0.0002, 0.5552], ["Si", 0.1658, 0.1659, 0.5555], ["Si", 0.333, 0.501, 0.5553], ["Si", 0.5009, 0.8343, 0.5556], ["Si", 0.5007, 0.3341, 0.5559], ["Si", 0.6664, 0.6669, 0.5558], ["Si", 0.8329, 0.0004, 0.5557], ["Si", 0.6671, 0.167, 0.5554], ["Si", 0.8336, 0.5009, 0.5556], ["Si", 0.9996, 0.8332, 0.5556], ["Si", 0.9994, 0.3335, 0.5555], ["C", 0.1667, 0.5, 0.5413], ["C", 0.3333, 0.8333, 0.5413], ["C", 0.1667, 1.0, 0.5413], ["C", 0.3333, 0.3333, 0.5413], ["C", 0.5, 0.6667, 0.5413], ["C", 0.5, 0.1667, 0.5413], ["C", 0.6667, 0.5, 0.5413], ["C", 0.8333, 0.8333, 0.5413], ["C", 0.6667, 1.0, 0.5413], ["C", 0.8333, 0.3333, 0.5413], ["C", 0.0, 0.6667, 0.5413], ["C", 0.0, 0.1667, 0.5413], ["Si", 0.1667, 0.5, 0.4991], ["Si", 0.3333, 0.8333, 0.4991], ["Si", 0.1667, 1.0, 0.4991], ["Si", 0.3333, 0.3333, 0.4991], ["Si", 0.5, 0.6667, 0.4991], ["Si", 0.5, 0.1667, 0.4991], ["Si", 0.6667, 0.5, 0.4991], ["Si", 0.8333, 0.8333, 0.4991], ["Si", 0.6667, 1.0, 0.4991], ["Si", 0.8333, 0.3333, 0.4991], ["Si", 0.0, 0.6667, 0.4991], ["Si", 0.0, 0.1667, 0.4991], ["C", 0.1667, 0.6667, 0.485], ["C", 0.3333, 0.0, 0.485], ["C", 0.1667, 0.1667, 0.485], ["C", 0.3333, 0.5, 0.485], ["C", 0.5, 0.8333, 0.485], ["C", 0.5, 0.3333, 0.485], ["C", 0.6667, 0.6667, 0.485], ["C", 0.8333, 0.0, 0.485], ["C", 0.6667, 0.1667, 0.485], ["C", 0.8333, 0.5, 0.485], ["C", 0.0, 0.8333, 0.485], ["C", 0.0, 0.3333, 0.485], ["Si", 0.1667, 0.6667, 0.4429], ["Si", 0.3333, 0.0, 0.4429], ["Si", 0.1667, 0.1667, 0.4429], ["Si", 0.3333, 0.5, 0.4429], ["Si", 0.5, 0.8333, 0.4429], ["Si", 0.5, 0.3333, 0.4429], ["Si", 0.6667, 0.6667, 0.4429], ["Si", 0.8333, 0.0, 0.4429], ["Si", 0.6667, 0.1667, 0.4429], ["Si", 0.8333, 0.5, 0.4429], ["Si", 0.0, 0.8333, 0.4429], ["Si", 0.0, 0.3333, 0.4429], ["C", 1.0, 0.5, 0.429], ["C", 0.1667, 0.8333, 0.429], ["C", 0.0, 0.0, 0.429], ["C", 0.1667, 0.3333, 0.429], ["C", 0.3333, 0.6667, 0.429], ["C", 0.3333, 0.1667, 0.429], ["C", 0.5, 0.5, 0.429], ["C", 0.6667, 0.8333, 0.429], ["C", 0.5, 1.0, 0.429], ["C", 0.6667, 0.3333, 0.429], ["C", 0.8333, 0.6667, 0.429], ["C", 0.8333, 0.1667, 0.429], ["Si", 1.0, 0.5, 0.3867], ["Si", 0.1667, 0.8333, 0.3867], ["Si", 0.0, 0.0, 0.3867], ["Si", 0.1667, 0.3333, 0.3867], ["Si", 0.3333, 0.6667, 0.3867], ["Si", 0.3333, 0.1667, 0.3867], ["Si", 0.5, 0.5, 0.3867], ["Si", 0.6667, 0.8333, 0.3867], ["Si", 0.5, 1.0, 0.3867], ["Si", 0.6667, 0.3333, 0.3867], ["Si", 0.8333, 0.6667, 0.3867], ["Si", 0.8333, 0.1667, 0.3867], ["C", 0.1667, 0.6667, 0.3727], ["C", 0.3333, 0.0, 0.3727], ["C", 0.1667, 0.1667, 0.3727], ["C", 0.3333, 0.5, 0.3727], ["C", 0.5, 0.8333, 0.3727], ["C", 0.5, 0.3333, 0.3727], ["C", 0.6667, 0.6667, 0.3727], ["C", 0.8333, 0.0, 0.3727], ["C", 0.6667, 0.1667, 0.3727], ["C", 0.8333, 0.5, 0.3727], ["C", 0.0, 0.8333, 0.3727], ["C", 0.0, 0.3333, 0.3727], ["H", 0.1667, 0.6667, 0.3488], ["H", 0.3333, 0.0, 0.3488], ["H", 0.1667, 0.1667, 0.3488], ["H", 0.3333, 0.5, 0.3488], ["H", 0.5, 0.8333, 0.3488], ["H", 0.5, 0.3333, 0.3488], ["H", 0.6667, 0.6667, 0.3488], ["H", 0.8333, 0.0, 0.3488], ["H", 0.6667, 0.1667, 0.3488], ["H", 0.8333, 0.5, 0.3488], ["H", 0.0, 0.8333, 0.3488], ["H", 0.0, 0.3333, 0.3488], ["Si", 0.0035, 0.4999, 0.0002], ["Si", 0.161, 0.8279, 0.0016], ["Si", 0.0015, 0.9997, 0.9992], ["Si", 0.1679, 0.3357, 0.9973], ["Si", 0.33, 0.6638, 0.0019], ["Si", 0.3303, 0.1619, 0.9989], ["Si", 0.5001, 0.4982, 0.9987], ["Si", 0.6663, 0.8323, 0.9997], ["Si", 0.4946, 0.9974, 0.0], ["Si", 0.6634, 0.329, 0.0005], ["Si", 0.8326, 0.6678, 0.9989], ["Si", 0.8281, 0.1642, 0.9987], ["C", 0.1648, 0.6635, 0.0156], ["C", 0.3302, 0.9972, 0.0141], ["C", 0.1669, 0.1686, 0.0126], ["C", 0.3329, 0.498, 0.0138], ["C", 0.499, 0.8327, 0.0135], ["C", 0.4977, 0.3301, 0.0135], ["C", 0.6661, 0.6658, 0.0134], ["C", 0.8328, 0.0003, 0.0129], ["C", 0.663, 0.1628, 0.0141], ["C", 0.8334, 0.4993, 0.0125], ["C", 0.9963, 0.8318, 0.0145], ["C", 0.9983, 0.33, 0.0124], ["Si", 0.166, 0.6658, 0.0569], ["Si", 0.3331, 0.0001, 0.0562], ["Si", 0.1669, 0.1675, 0.0554], ["Si", 0.3331, 0.499, 0.0559], ["Si", 0.5001, 0.8335, 0.0561], ["Si", 0.4992, 0.3327, 0.0558], ["Si", 0.6667, 0.6666, 0.0558], ["Si", 0.8334, 0.0003, 0.0556], ["Si", 0.666, 0.1658, 0.0562], ["Si", 0.8335, 0.5003, 0.0557], ["Si", 0.9988, 0.8331, 0.0562], ["Si", 0.9999, 0.3323, 0.0555], ["C", 0.1667, 0.5, 0.0701], ["C", 0.3333, 0.8333, 0.0701], ["C", 0.1667, 1.0, 0.0701], ["C", 0.3333, 0.3333, 0.0701], ["C", 0.5, 0.6667, 0.0701], ["C", 0.5, 0.1667, 0.0701], ["C", 0.6667, 0.5, 0.0701], ["C", 0.8333, 0.8333, 0.0701], ["C", 0.6667, 1.0, 0.0701], ["C", 0.8333, 0.3333, 0.0701], ["C", 0.0, 0.6667, 0.0701], ["C", 0.0, 0.1667, 0.0701], ["Si", 0.1667, 0.5, 0.1124], ["Si", 0.3333, 0.8333, 0.1124], ["Si", 0.1667, 1.0, 0.1124], ["Si", 0.3333, 0.3333, 0.1124], ["Si", 0.5, 0.6667, 0.1124], ["Si", 0.5, 0.1667, 0.1124], ["Si", 0.6667, 0.5, 0.1124], ["Si", 0.8333, 0.8333, 0.1124], ["Si", 0.6667, 1.0, 0.1124], ["Si", 0.8333, 0.3333, 0.1124], ["Si", 0.0, 0.6667, 0.1124], ["Si", 0.0, 0.1667, 0.1124], ["C", 0.1667, 0.6667, 0.1264], ["C", 0.3333, 0.0, 0.1264], ["C", 0.1667, 0.1667, 0.1264], ["C", 0.3333, 0.5, 0.1264], ["C", 0.5, 0.8333, 0.1264], ["C", 0.5, 0.3333, 0.1264], ["C", 0.6667, 0.6667, 0.1264], ["C", 0.8333, 0.0, 0.1264], ["C", 0.6667, 0.1667, 0.1264], ["C", 0.8333, 0.5, 0.1264], ["C", 0.0, 0.8333, 0.1264], ["C", 0.0, 0.3333, 0.1264], ["Si", 0.1667, 0.6667, 0.1685], ["Si", 0.3333, 0.0, 0.1685], ["Si", 0.1667, 0.1667, 0.1685], ["Si", 0.3333, 0.5, 0.1685], ["Si", 0.5, 0.8333, 0.1685], ["Si", 0.5, 0.3333, 0.1685], ["Si", 0.6667, 0.6667, 0.1685], ["Si", 0.8333, 0.0, 0.1685], ["Si", 0.6667, 0.1667, 0.1685], ["Si", 0.8333, 0.5, 0.1685], ["Si", 0.0, 0.8333, 0.1685], ["Si", 0.0, 0.3333, 0.1685], ["C", 1.0, 0.5, 0.1825], ["C", 0.1667, 0.8333, 0.1825], ["C", 0.0, 0.0, 0.1825], ["C", 0.1667, 0.3333, 0.1825], ["C", 0.3333, 0.6667, 0.1825], ["C", 0.3333, 0.1667, 0.1825], ["C", 0.5, 0.5, 0.1825], ["C", 0.6667, 0.8333, 0.1825], ["C", 0.5, 1.0, 0.1825], ["C", 0.6667, 0.3333, 0.1825], ["C", 0.8333, 0.6667, 0.1825], ["C", 0.8333, 0.1667, 0.1825], ["Si", 1.0, 0.5, 0.2247], ["Si", 0.1667, 0.8333, 0.2247], ["Si", 0.0, 0.0, 0.2247], ["Si", 0.1667, 0.3333, 0.2247], ["Si", 0.3333, 0.6667, 0.2247], ["Si", 0.3333, 0.1667, 0.2247], ["Si", 0.5, 0.5, 0.2247], ["Si", 0.6667, 0.8333, 0.2247], ["Si", 0.5, 1.0, 0.2247], ["Si", 0.6667, 0.3333, 0.2247], ["Si", 0.8333, 0.6667, 0.2247], ["Si", 0.8333, 0.1667, 0.2247], ["C", 0.1667, 0.6667, 0.2388], ["C", 0.3333, 0.0, 0.2388], ["C", 0.1667, 0.1667, 0.2388], ["C", 0.3333, 0.5, 0.2388], ["C", 0.5, 0.8333, 0.2388], ["C", 0.5, 0.3333, 0.2388], ["C", 0.6667, 0.6667, 0.2388], ["C", 0.8333, 0.0, 0.2388], ["C", 0.6667, 0.1667, 0.2388], ["C", 0.8333, 0.5, 0.2388], ["C", 0.0, 0.8333, 0.2388], ["C", 0.0, 0.3333, 0.2388], ["H", 0.1667, 0.6667, 0.2627], ["H", 0.3333, 0.0, 0.2627], ["H", 0.1667, 0.1667, 0.2627], ["H", 0.3333, 0.5, 0.2627], ["H", 0.5, 0.8333, 0.2627], ["H", 0.5, 0.3333, 0.2627], ["H", 0.6667, 0.6667, 0.2627], ["H", 0.8333, 0.0, 0.2627], ["H", 0.6667, 0.1667, 0.2627], ["H", 0.8333, 0.5, 0.2627], ["H", 0.0, 0.8333, 0.2627], ["H", 0.0, 0.3333, 0.2627], ["O", 0.7169, 0.2883, 0.8472], ["O", 0.6726, 0.6686, 0.7003], ["Ti", 0.4016, 0.7283, 0.8127], ["Y", 0.8316, 0.6127, 0.7434], ["O", 0.6638, 0.4941, 0.8377], ["Ti", 0.0193, 0.8907, 0.8631], ["O", 0.3199, 0.6619, 0.9654], ["Y", 0.0351, 0.9808, 0.744], ["O", 0.3261, 0.4904, 0.7223], ["O", 0.6943, 0.2924, 0.9102], ["O", 0.5547, 0.0529, 0.7632], ["Y", 0.5301, 0.231, 0.7436], ["O", 0.6624, 0.3169, 0.7901], ["O", 0.9971, 0.4991, 0.6491], ["O", 0.8441, 0.8613, 0.8514], ["O", 0.0923, 0.7932, 0.8423], ["O", 0.6782, 0.8386, 0.65], ["O", 0.6932, 0.3377, 0.6488], ["O", 0.7195, 0.1783, 0.706], ["Y", 0.7482, 0.04, 0.747], ["O", 0.0296, 0.8606, 0.903], ["O", 0.8536, 0.5473, 0.8869], ["O", 0.6663, 0.8327, 0.9628], ["O", 0.3753, 0.0122, 0.7106], ["O", 0.8034, 0.1617, 0.9614], ["Ti", 0.3218, 0.1159, 0.6865], ["O", 0.3445, 0.3758, 0.8381], ["Y", 0.5302, 0.6419, 0.7415], ["Y", 0.7708, 0.8042, 0.8038], ["Y", 0.0914, 0.6776, 0.7943], ["O", 0.6264, 0.7627, 0.8974], ["O", 0.3242, 0.1496, 0.9622], ["O", 0.4756, 0.5054, 0.6485], ["Ti", 0.3291, 0.2178, 0.8645], ["O", 0.0194, 0.5042, 0.963], ["O", 0.0181, 0.9968, 0.7948], ["O", 0.1684, 0.8501, 0.6484], ["Y", 0.0525, 0.6854, 0.6799], ["Y", 0.5837, 0.0864, 0.812], ["O", 0.9355, 0.1938, 0.855], ["O", 0.7884, 0.828, 0.7555], ["O", 0.167, 0.3346, 0.6471], ["Y", 0.4448, 0.5583, 0.8713], ["O", 0.5081, 0.3991, 0.8879], ["Ti", 0.6793, 0.3897, 0.8751], ["Ti", 0.1851, 0.5361, 0.935], ["O", 0.5639, 0.8686, 0.8345], ["O", 0.7721, 0.0458, 0.798], ["Y", 0.8479, 0.8572, 0.9322], ["Y", 0.2341, 0.0163, 0.8059], ["Y", 0.4857, 0.3976, 0.801], ["Y", 0.2389, 0.9429, 0.9295], ["Y", 0.723, 0.9686, 0.8718], ["O", 0.1438, 0.8644, 0.7631], ["Y", 0.1133, 0.4536, 0.7412], ["Y", 0.0208, 0.1644, 0.6778], ["Ti", 0.822, 0.8184, 0.6802], ["O", 0.0131, 0.3577, 0.6962], ["Y", 0.3546, 0.3287, 0.932], ["O", 0.1447, 0.0737, 0.8488], ["Ti", 0.789, 0.454, 0.8156], ["O", 0.8301, 0.6662, 0.9616], ["O", 0.976, 0.4964, 0.8264], ["O", 0.2914, 0.6257, 0.8441], ["O", 0.8516, 0.64, 0.7952], ["O", 0.541, 0.8469, 0.7244], ["O", 0.4992, 0.0166, 0.6473], ["O", 0.0366, 0.4198, 0.9051], ["O", 0.9768, 0.9801, 0.6489], ["O", 0.8282, 0.6726, 0.65], ["O", 0.3286, 0.1671, 0.6475], ["Ti", 0.0204, 0.2397, 0.891], ["O", 0.9565, 0.7992, 0.7065], ["O", 0.3316, 0.1312, 0.8998], ["O", 0.901, 0.0615, 0.9067], ["O", 0.3475, 0.6974, 0.6476], ["O", 0.4918, 0.999, 0.962], ["O", 0.2742, 0.6417, 0.7757], ["O", 0.4231, 0.168, 0.8357], ["O", 0.8346, 0.9779, 0.7011], ["O", 0.5995, 0.4776, 0.7526], ["O", 0.1647, 0.1115, 0.7044], ["Y", 0.083, 0.6016, 0.8698], ["O", 0.2074, 0.2884, 0.8903], ["Y", 0.8439, 0.4956, 0.9364], ["Y", 0.6059, 0.9634, 0.6792], ["O", 0.6664, 0.3183, 0.9638], ["O", 0.4663, 0.2862, 0.7007], ["O", 0.5978, 0.0065, 0.9093], ["O", 0.2013, 0.6617, 0.7096], ["O", 0.2191, 0.7083, 0.9135], ["Y", 0.2788, 0.5238, 0.677], ["Ti", 0.653, 0.1463, 0.9386], ["Ti", 0.8363, 0.3302, 0.6803], ["O", 0.5228, 0.6471, 0.7963], ["O", 0.9978, 0.2104, 0.7573], ["O", 0.4999, 0.4914, 0.9629], ["O", 0.1791, 0.3578, 0.9602], ["O", 0.3455, 0.5485, 0.915], ["Y", 0.3424, 0.8451, 0.7423], ["O", 0.0028, 0.9935, 0.9632], ["O", 0.3512, 0.8778, 0.8051], ["O", 0.1508, 0.8144, 0.9663], ["Y", 0.4921, 0.789, 0.9316], ["Y", 0.6232, 0.4692, 0.675], ["Y", 0.9971, 0.1784, 0.807], ["O", 0.3533, 0.1952, 0.7748], ["O", 0.8312, 0.172, 0.6502], ["O", 0.9696, 0.5266, 0.7589], ["O", 0.8242, 0.4799, 0.6999]]}, "structure_after_r2scan": {"lattice_angstrom": [[9.228, 5.328, 0.0], [-9.228, 5.328, 0.0], [0.0, 0.0, 44.819]], "sites_fractional": [["Si", 0.0008, 0.5017, 0.612], ["Si", 0.1681, 0.8384, 0.612], ["Si", 0.9964, 0.9959, 0.6119], ["Si", 0.1671, 0.3349, 0.6104], ["Si", 0.3345, 0.675, 0.6114], ["Si", 0.3331, 0.1666, 0.6112], ["Si", 0.4941, 0.5025, 0.6119], ["Si", 0.6674, 0.8345, 0.6127], ["Si", 0.4988, 0.0032, 0.6117], ["Si", 0.6716, 0.3332, 0.612], ["Si", 0.8332, 0.6688, 0.6119], ["Si", 0.8326, 0.1679, 0.6123], ["C", 0.1657, 0.6695, 0.5978], ["C", 0.3334, 0.002, 0.597], ["C", 0.1647, 0.1655, 0.598], ["C", 0.3312, 0.5036, 0.5972], ["C", 0.503, 0.8374, 0.5978], ["C", 0.5022, 0.3362, 0.5991], ["C", 0.6654, 0.6672, 0.5984], ["C", 0.8328, 0.0016, 0.5982], ["C", 0.6678, 0.1678, 0.5975], ["C", 0.8343, 0.5025, 0.5981], ["C", 0.9989, 0.8333, 0.5976], ["C", 0.9989, 0.334, 0.5979], ["Si", 0.1662, 0.667, 0.5556], ["Si", 0.3332, 0.0, 0.5553], ["Si", 0.1659, 0.1657, 0.5555], ["Si", 0.333, 0.5009, 0.5553], ["Si", 0.5009, 0.8341, 0.5556], ["Si", 0.5008, 0.3339, 0.5559], ["Si", 0.6664, 0.6668, 0.5557], ["Si", 0.8329, 0.0003, 0.5557], ["Si", 0.667, 0.1667, 0.5554], ["Si", 0.8336, 0.5007, 0.5556], ["Si", 0.9997, 0.8331, 0.5555], ["Si", 0.9994, 0.3333, 0.5555], ["C", 0.1667, 0.5, 0.5413], ["C", 0.3333, 0.8333, 0.5413], ["C", 0.1667, 1.0, 0.5413], ["C", 0.3333, 0.3333, 0.5413], ["C", 0.5, 0.6667, 0.5413], ["C", 0.5, 0.1667, 0.5413], ["C", 0.6667, 0.5, 0.5413], ["C", 0.8333, 0.8333, 0.5413], ["C", 0.6667, 1.0, 0.5413], ["C", 0.8333, 0.3333, 0.5413], ["C", 0.0, 0.6667, 0.5413], ["C", 0.0, 0.1667, 0.5413], ["Si", 0.1667, 0.5, 0.4991], ["Si", 0.3333, 0.8333, 0.4991], ["Si", 0.1667, 1.0, 0.4991], ["Si", 0.3333, 0.3333, 0.4991], ["Si", 0.5, 0.6667, 0.4991], ["Si", 0.5, 0.1667, 0.4991], ["Si", 0.6667, 0.5, 0.4991], ["Si", 0.8333, 0.8333, 0.4991], ["Si", 0.6667, 1.0, 0.4991], ["Si", 0.8333, 0.3333, 0.4991], ["Si", 0.0, 0.6667, 0.4991], ["Si", 0.0, 0.1667, 0.4991], ["C", 0.1667, 0.6667, 0.485], ["C", 0.3333, 0.0, 0.485], ["C", 0.1667, 0.1667, 0.485], ["C", 0.3333, 0.5, 0.485], ["C", 0.5, 0.8333, 0.485], ["C", 0.5, 0.3333, 0.485], ["C", 0.6667, 0.6667, 0.485], ["C", 0.8333, 0.0, 0.485], ["C", 0.6667, 0.1667, 0.485], ["C", 0.8333, 0.5, 0.485], ["C", 0.0, 0.8333, 0.485], ["C", 0.0, 0.3333, 0.485], ["Si", 0.1667, 0.6667, 0.4429], ["Si", 0.3333, 0.0, 0.4429], ["Si", 0.1667, 0.1667, 0.4429], ["Si", 0.3333, 0.5, 0.4429], ["Si", 0.5, 0.8333, 0.4429], ["Si", 0.5, 0.3333, 0.4429], ["Si", 0.6667, 0.6667, 0.4429], ["Si", 0.8333, 0.0, 0.4429], ["Si", 0.6667, 0.1667, 0.4429], ["Si", 0.8333, 0.5, 0.4429], ["Si", 0.0, 0.8333, 0.4429], ["Si", 0.0, 0.3333, 0.4429], ["C", 1.0, 0.5, 0.429], ["C", 0.1667, 0.8333, 0.429], ["C", 0.0, 0.0, 0.429], ["C", 0.1667, 0.3333, 0.429], ["C", 0.3333, 0.6667, 0.429], ["C", 0.3333, 0.1667, 0.429], ["C", 0.5, 0.5, 0.429], ["C", 0.6667, 0.8333, 0.429], ["C", 0.5, 1.0, 0.429], ["C", 0.6667, 0.3333, 0.429], ["C", 0.8333, 0.6667, 0.429], ["C", 0.8333, 0.1667, 0.429], ["Si", 1.0, 0.5, 0.3867], ["Si", 0.1667, 0.8333, 0.3867], ["Si", 0.0, 0.0, 0.3867], ["Si", 0.1667, 0.3333, 0.3867], ["Si", 0.3333, 0.6667, 0.3867], ["Si", 0.3333, 0.1667, 0.3867], ["Si", 0.5, 0.5, 0.3867], ["Si", 0.6667, 0.8333, 0.3867], ["Si", 0.5, 1.0, 0.3867], ["Si", 0.6667, 0.3333, 0.3867], ["Si", 0.8333, 0.6667, 0.3867], ["Si", 0.8333, 0.1667, 0.3867], ["C", 0.1667, 0.6667, 0.3727], ["C", 0.3333, 0.0, 0.3727], ["C", 0.1667, 0.1667, 0.3727], ["C", 0.3333, 0.5, 0.3727], ["C", 0.5, 0.8333, 0.3727], ["C", 0.5, 0.3333, 0.3727], ["C", 0.6667, 0.6667, 0.3727], ["C", 0.8333, 0.0, 0.3727], ["C", 0.6667, 0.1667, 0.3727], ["C", 0.8333, 0.5, 0.3727], ["C", 0.0, 0.8333, 0.3727], ["C", 0.0, 0.3333, 0.3727], ["H", 0.1667, 0.6667, 0.3488], ["H", 0.3333, 0.0, 0.3488], ["H", 0.1667, 0.1667, 0.3488], ["H", 0.3333, 0.5, 0.3488], ["H", 0.5, 0.8333, 0.3488], ["H", 0.5, 0.3333, 0.3488], ["H", 0.6667, 0.6667, 0.3488], ["H", 0.8333, 0.0, 0.3488], ["H", 0.6667, 0.1667, 0.3488], ["H", 0.8333, 0.5, 0.3488], ["H", 0.0, 0.8333, 0.3488], ["H", 0.0, 0.3333, 0.3488], ["Si", 0.0045, 0.4996, 0.0001], ["Si", 0.1612, 0.8281, 0.0013], ["Si", 0.0011, 0.9996, 0.9995], ["Si", 0.1689, 0.3355, 0.9976], ["Si", 0.3313, 0.664, 0.0018], ["Si", 0.3307, 0.1611, 0.9989], ["Si", 0.5008, 0.4978, 0.9988], ["Si", 0.6671, 0.8316, 0.9996], ["Si", 0.4951, 0.9967, 0.0], ["Si", 0.6639, 0.3283, 0.0003], ["Si", 0.8329, 0.6671, 0.999], ["Si", 0.829, 0.1633, 0.9991], ["C", 0.1658, 0.6641, 0.0152], ["C", 0.3306, 0.9966, 0.014], ["C", 0.1675, 0.1682, 0.0126], ["C", 0.3337, 0.4982, 0.0138], ["C", 0.4999, 0.8324, 0.0134], ["C", 0.4983, 0.3297, 0.0134], ["C", 0.6664, 0.6652, 0.0134], ["C", 0.8328, 0.9996, 0.0132], ["C", 0.6635, 0.1625, 0.014], ["C", 0.8341, 0.4988, 0.0124], ["C", 0.9969, 0.8317, 0.0145], ["C", 0.9991, 0.3299, 0.0124], ["Si", 0.1661, 0.6658, 0.0567], ["Si", 0.333, 0.9997, 0.0561], ["Si", 0.1671, 0.1675, 0.0554], ["Si", 0.3332, 0.499, 0.0559], ["Si", 0.5002, 0.8334, 0.0561], ["Si", 0.4993, 0.3324, 0.0557], ["Si", 0.6668, 0.6665, 0.0557], ["Si", 0.8333, 1.0, 0.0557], ["Si", 0.6658, 0.1655, 0.0562], ["Si", 0.8337, 0.5002, 0.0556], ["Si", 0.9989, 0.8329, 0.0562], ["Si", 0.0, 0.3323, 0.0555], ["C", 0.1667, 0.5, 0.0701], ["C", 0.3333, 0.8333, 0.0701], ["C", 0.1667, 1.0, 0.0701], ["C", 0.3333, 0.3333, 0.0701], ["C", 0.5, 0.6667, 0.0701], ["C", 0.5, 0.1667, 0.0701], ["C", 0.6667, 0.5, 0.0701], ["C", 0.8333, 0.8333, 0.0701], ["C", 0.6667, 1.0, 0.0701], ["C", 0.8333, 0.3333, 0.0701], ["C", 0.0, 0.6667, 0.0701], ["C", 0.0, 0.1667, 0.0701], ["Si", 0.1667, 0.5, 0.1124], ["Si", 0.3333, 0.8333, 0.1124], ["Si", 0.1667, 1.0, 0.1124], ["Si", 0.3333, 0.3333, 0.1124], ["Si", 0.5, 0.6667, 0.1124], ["Si", 0.5, 0.1667, 0.1124], ["Si", 0.6667, 0.5, 0.1124], ["Si", 0.8333, 0.8333, 0.1124], ["Si", 0.6667, 1.0, 0.1124], ["Si", 0.8333, 0.3333, 0.1124], ["Si", 0.0, 0.6667, 0.1124], ["Si", 0.0, 0.1667, 0.1124], ["C", 0.1667, 0.6667, 0.1264], ["C", 0.3333, 0.0, 0.1264], ["C", 0.1667, 0.1667, 0.1264], ["C", 0.3333, 0.5, 0.1264], ["C", 0.5, 0.8333, 0.1264], ["C", 0.5, 0.3333, 0.1264], ["C", 0.6667, 0.6667, 0.1264], ["C", 0.8333, 0.0, 0.1264], ["C", 0.6667, 0.1667, 0.1264], ["C", 0.8333, 0.5, 0.1264], ["C", 0.0, 0.8333, 0.1264], ["C", 0.0, 0.3333, 0.1264], ["Si", 0.1667, 0.6667, 0.1685], ["Si", 0.3333, 0.0, 0.1685], ["Si", 0.1667, 0.1667, 0.1685], ["Si", 0.3333, 0.5, 0.1685], ["Si", 0.5, 0.8333, 0.1685], ["Si", 0.5, 0.3333, 0.1685], ["Si", 0.6667, 0.6667, 0.1685], ["Si", 0.8333, 0.0, 0.1685], ["Si", 0.6667, 0.1667, 0.1685], ["Si", 0.8333, 0.5, 0.1685], ["Si", 0.0, 0.8333, 0.1685], ["Si", 0.0, 0.3333, 0.1685], ["C", 1.0, 0.5, 0.1825], ["C", 0.1667, 0.8333, 0.1825], ["C", 0.0, 0.0, 0.1825], ["C", 0.1667, 0.3333, 0.1825], ["C", 0.3333, 0.6667, 0.1825], ["C", 0.3333, 0.1667, 0.1825], ["C", 0.5, 0.5, 0.1825], ["C", 0.6667, 0.8333, 0.1825], ["C", 0.5, 1.0, 0.1825], ["C", 0.6667, 0.3333, 0.1825], ["C", 0.8333, 0.6667, 0.1825], ["C", 0.8333, 0.1667, 0.1825], ["Si", 1.0, 0.5, 0.2247], ["Si", 0.1667, 0.8333, 0.2247], ["Si", 0.0, 0.0, 0.2247], ["Si", 0.1667, 0.3333, 0.2247], ["Si", 0.3333, 0.6667, 0.2247], ["Si", 0.3333, 0.1667, 0.2247], ["Si", 0.5, 0.5, 0.2247], ["Si", 0.6667, 0.8333, 0.2247], ["Si", 0.5, 1.0, 0.2247], ["Si", 0.6667, 0.3333, 0.2247], ["Si", 0.8333, 0.6667, 0.2247], ["Si", 0.8333, 0.1667, 0.2247], ["C", 0.1667, 0.6667, 0.2388], ["C", 0.3333, 0.0, 0.2388], ["C", 0.1667, 0.1667, 0.2388], ["C", 0.3333, 0.5, 0.2388], ["C", 0.5, 0.8333, 0.2388], ["C", 0.5, 0.3333, 0.2388], ["C", 0.6667, 0.6667, 0.2388], ["C", 0.8333, 0.0, 0.2388], ["C", 0.6667, 0.1667, 0.2388], ["C", 0.8333, 0.5, 0.2388], ["C", 0.0, 0.8333, 0.2388], ["C", 0.0, 0.3333, 0.2388], ["H", 0.1667, 0.6667, 0.2627], ["H", 0.3333, 0.0, 0.2627], ["H", 0.1667, 0.1667, 0.2627], ["H", 0.3333, 0.5, 0.2627], ["H", 0.5, 0.8333, 0.2627], ["H", 0.5, 0.3333, 0.2627], ["H", 0.6667, 0.6667, 0.2627], ["H", 0.8333, 0.0, 0.2627], ["H", 0.6667, 0.1667, 0.2627], ["H", 0.8333, 0.5, 0.2627], ["H", 0.0, 0.8333, 0.2627], ["H", 0.0, 0.3333, 0.2627], ["O", 0.7243, 0.2827, 0.8472], ["O", 0.6783, 0.6695, 0.7], ["Ti", 0.4128, 0.7299, 0.813], ["Y", 0.8437, 0.6145, 0.7433], ["O", 0.6735, 0.4904, 0.8379], ["Ti", 0.0287, 0.889, 0.8636], ["O", 0.3233, 0.6615, 0.9651], ["Y", 0.0426, 0.981, 0.7432], ["O", 0.3376, 0.4925, 0.7223], ["O", 0.6999, 0.2879, 0.9101], ["O", 0.5639, 0.0535, 0.7631], ["Y", 0.5435, 0.2326, 0.7427], ["O", 0.6751, 0.318, 0.7898], ["O", 0.9959, 0.4971, 0.6489], ["O", 0.8546, 0.8615, 0.8513], ["O", 0.099, 0.7894, 0.8427], ["O", 0.679, 0.8381, 0.6499], ["O", 0.6934, 0.336, 0.6489], ["O", 0.7244, 0.1813, 0.7061], ["Y", 0.7558, 0.0402, 0.7464], ["O", 0.0378, 0.8603, 0.9034], ["O", 0.8625, 0.5425, 0.8871], ["O", 0.669, 0.832, 0.9627], ["O", 0.382, 0.0135, 0.7109], ["O", 0.8063, 0.1593, 0.9618], ["Ti", 0.3291, 0.1179, 0.6866], ["O", 0.358, 0.3749, 0.8382], ["Y", 0.5416, 0.6434, 0.7415], ["Y", 0.7849, 0.8055, 0.8035], ["Y", 0.1014, 0.6745, 0.7944], ["O", 0.6328, 0.7607, 0.8968], ["O", 0.3259, 0.1486, 0.9621], ["O", 0.4787, 0.5047, 0.6485], ["Ti", 0.339, 0.2146, 0.8643], ["O", 0.0208, 0.5023, 0.9627], ["O", 0.0279, 0.9993, 0.7941], ["O", 0.1681, 0.8477, 0.6481], ["Y", 0.0636, 0.6849, 0.6796], ["Y", 0.5915, 0.0869, 0.8118], ["O", 0.946, 0.1904, 0.8544], ["O", 0.7997, 0.825, 0.7552], ["O", 0.1698, 0.3348, 0.6471], ["Y", 0.4561, 0.5565, 0.8714], ["O", 0.5186, 0.398, 0.8884], ["Ti", 0.6881, 0.3852, 0.8753], ["Ti", 0.1895, 0.5274, 0.9358], ["O", 0.5712, 0.875, 0.8349], ["O", 0.7801, 0.0429, 0.7973], ["Y", 0.8538, 0.8567, 0.9328], ["Y", 0.2418, 0.0145, 0.8053], ["Y", 0.498, 0.394, 0.801], ["Y", 0.2511, 0.9403, 0.9296], ["Y", 0.7317, 0.9682, 0.872], ["O", 0.1477, 0.8608, 0.7631], ["Y", 0.1246, 0.4554, 0.7405], ["Y", 0.0255, 0.1644, 0.6774], ["Ti", 0.83, 0.8185, 0.6794], ["O", 0.0198, 0.3591, 0.696], ["Y", 0.3618, 0.3273, 0.9321], ["O", 0.1561, 0.0695, 0.8486], ["Ti", 0.8003, 0.4531, 0.816], ["O", 0.8319, 0.6655, 0.9616], ["O", 0.9865, 0.4932, 0.8265], ["O", 0.3031, 0.6267, 0.8444], ["O", 0.8607, 0.6371, 0.7956], ["O", 0.5502, 0.8477, 0.7246], ["O", 0.5007, 0.0122, 0.6476], ["O", 0.0468, 0.4166, 0.9045], ["O", 0.9784, 0.9794, 0.6488], ["O", 0.8293, 0.6721, 0.6497], ["O", 0.3298, 0.1658, 0.6476], ["Ti", 0.0297, 0.2375, 0.8904], ["O", 0.9644, 0.7993, 0.7058], ["O", 0.3443, 0.1281, 0.8992], ["O", 0.9089, 0.0613, 0.9065], ["O", 0.3385, 0.6914, 0.6476], ["O", 0.4925, 0.9965, 0.9619], ["O", 0.2841, 0.6409, 0.776], ["O", 0.4327, 0.1672, 0.8347], ["O", 0.8421, 0.9791, 0.7012], ["O", 0.6106, 0.4785, 0.7528], ["O", 0.1715, 0.1136, 0.704], ["Y", 0.0946, 0.6013, 0.8705], ["O", 0.2154, 0.2813, 0.8902], ["Y", 0.8457, 0.4948, 0.9368], ["Y", 0.6143, 0.9665, 0.6789], ["O", 0.6685, 0.3169, 0.9635], ["O", 0.4731, 0.2878, 0.7008], ["O", 0.6052, 0.0036, 0.9096], ["O", 0.2112, 0.6634, 0.7103], ["O", 0.2284, 0.7077, 0.9133], ["Y", 0.2928, 0.5228, 0.6764], ["Ti", 0.6569, 0.1431, 0.939], ["Ti", 0.8422, 0.3321, 0.6798], ["O", 0.5359, 0.6521, 0.797], ["O", 0.0049, 0.2094, 0.7564], ["O", 0.5014, 0.4911, 0.9628], ["O", 0.1826, 0.3589, 0.9602], ["O", 0.351, 0.5437, 0.9146], ["Y", 0.3515, 0.846, 0.7424], ["O", 0.0008, 0.9966, 0.9636], ["O", 0.3586, 0.8771, 0.8045], ["O", 0.1493, 0.8152, 0.9658], ["Y", 0.4949, 0.7839, 0.9312], ["Y", 0.6293, 0.471, 0.6748], ["Y", 0.0031, 0.1792, 0.8059], ["O", 0.3661, 0.1931, 0.7745], ["O", 0.8335, 0.171, 0.6503], ["O", 0.9803, 0.5264, 0.7588], ["O", 0.8297, 0.4808, 0.6999]]}, "definitions": "The barrier for holes is the channel's valence edge less the insulator's, and that for electrons is the insulator's conduction edge less the channel's. By our own rule, the glass's valence edge passes over one filled level for every 20 anions, which in oxides usually puts it 0.2 to 0.7 eV under the highest, and with nitrogen can put it further. Its conduction edge passes over up to as many empty levels that are spread over fewer than ten atoms.", "notes_on_the_results": {"known_limit": "Against 12 measured cases on GaN and SiC, ten of this method's conduction edges were within about 0.8 eV, as often high as low. MgO's was about 3 eV too low, and that of an oxide of Al and Ti 1.5 eV too high. So a change in the barrier for electrons between insulators was no better than predicting none. "}, "run_times": ["r²SCAN and HSE06 on the channel's crystal (8 atoms): 8 s on 16 vCPUs (Intel Xeon).", "melt, quench and vibrations of the glass with PET-MAD, 6 runs (98 atoms): 1,587 to 1,662 s each on 4 vCPUs (AMD EPYC).", "r²SCAN relaxation of the glass in the DFT code, 6 runs (98 atoms): 84 to 285 s each on 16 vCPUs (AMD EPYC).", "levels of the glass in the DFT code, once with HSE06 and twice with dielectric-dependent PBE0, 6 runs (98 atoms): 215 to 351 s each on 16 vCPUs (AMD EPYC).", "melt and quench of the insulator on the channel with PET-MAD, 10 runs (278 atoms): 615 to 1,446 s each on 16 vCPUs (AMD EPYC, Intel Xeon).", "r²SCAN relaxation of the stack in the DFT code, 10 runs (374 atoms): 202 to 395 s each on 16 vCPUs (AMD EPYC)."]}